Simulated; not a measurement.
{"formula": "V5WMn4", "space_group": "P4/mmm", "property": "orbital make-up of the electronic states", "method": {"name": "r²SCAN, with Löwdin's projections of the states", "program": "our DFT code", "known_error": "In our tests on 61 crystals, our DFT code and VASP agreed within 0.05 eV on a centre and 1 point on a share nine times in ten, but another choice of orbitals often changes a share by 10 to 60% of itself, and typically moves a centre by 0.1 eV, or by 0.3 for an early metal's d and 0.7 for a metal's p."}, "notes": ["Our DFT code projects the states on free atoms' orbitals, made orthogonal by Löwdin's method, and our own script averages over energy, so counts and shares are approximate.", "A shell's centre is the mean energy of the middle 80% of its filled states, over all its element's atoms, and its marks are the means around their 10% and 90% points. Its count includes its share of the bonds, so a formally empty shell has one too.", "Energies are from the Fermi level, and states are counted down to −12 eV, or −17 for V 3d and W 5d. A shell may have gaps between its marks, so its centre is a mean and needn't be a level. Weight in a distant band can pull a mark far out, and the centre too.", "Densities of states are of both spins, and are converged to about 5%, except beside narrow peaks and in dips. Those at the Fermi level are averaged over about 0.1 eV, so beside a steep edge they take in its tail.", "The rest of the states lies in shells that aren't named, such as most elements' outer s, or in no orbital, as between the atoms. Most metals' empty p shells aren't projected on, so their neighbours' counts and shares take in part of that weight.", "These states are calculated without spin–orbit coupling, which would split W 5d.", "The remaining notes are on the crystal's structure and ground state.", "r²SCAN can give a metal moments that are too large, or that the real one lacks, and can choose the wrong order.", "r²SCAN's large moments on V made several metals' volumes over 5% too large in our tests."], "values": {"filled_shells": {"V 3d": {"electrons_per_atom": 3.9, "centre_eV": -1.87, "lower_mark_eV": -3.7, "upper_mark_eV": -0.5}, "W 5d": {"electrons_per_atom": 5.1, "centre_eV": -2.46, "lower_mark_eV": -4.3, "upper_mark_eV": -0.8}, "Mn 3d": {"electrons_per_atom": 5.8, "centre_eV": -2.42, "lower_mark_eV": -3.7, "upper_mark_eV": -1.0}}, "states_at_the_fermi_level_per_eV_per_atom": 0.45, "mean_states_per_eV_per_atom_in_ranges_from_the_fermi_level": {"−1.5 to 0 eV": 1.1, "−0.3 to 0 eV": 0.51, "0 to 0.3 eV": 0.37, "0 to 1.5 eV": 0.75}, "shares_at_the_fermi_level_percent": {"V 3d": 50, "Mn 3d": 24, "W 5d": 6, "the rest": 20}, "states_at_the_fermi_level_per_eV_per_atom_of_its_element": {"V 3d": 0.45, "W 5d": 0.25, "Mn 3d": 0.28}}, "structure": {"cell": {"a": 3.005, "c": 14.943}, "sites": [["V", "1a", 0, 0, 0], ["V", "2g", 0, 0, 0.1985], ["V", "2g", 0, 0, 0.3967], ["W", "1d", 0.5, 0.5, 0.5], ["Mn", "2h", 0.5, 0.5, 0.0988], ["Mn", "2h", 0.5, 0.5, 0.2953]], "relaxed_in": "r²SCAN", "starting_structure": "a calculated one from the Alexandria database"}, "ground_state": {"method": "r²SCAN", "program": "our DFT code", "energy_above_hull_meV_per_atom": 18, "magnetic_order": "antiferromagnetic"}, "notes_on_the_results": {"notes": ["Within 1.5 eV of the Fermi level the density of states, per eV and atom and averaged over about 0.1 eV, is highest (1.55) at −0.90 eV. Within 1.5 eV of the Fermi level it is lowest (0.33) at +0.35 eV."]}, "run_times": {"this_property": ["Our DFT code, r²SCAN single point with density of states (20 atoms, 432 k-points, 1,452-point k-mesh for the density of states, spin-polarised): 2.7 min on 16 vCPUs (AMD EPYC)."]}}